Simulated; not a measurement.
{"formula": "Co2PdSe4", "space_group": "Fd-3m", "property": "relaxed structure and formation energy", "method": {"name": "r²SCAN", "program": "dft", "known_error": "On compounds other than oxides and halides in our tests, it missed measured formation enthalpies by 0.06 eV per atom and volumes by 1.6% on average. Its competing phases and elements may have used any of our builds. Put on one zero, their energies agreed within 0.13 meV per atom in nine of ten, but about one magnetic run in fifty ended in another state."}, "notes": ["A learned potential took the relaxation's first steps, and DFT finished it. No distortion of lower symmetry was looked for, except any that an order of spins or orbitals brings, so the crystal may be unstable against one.", "The hull is built from a list of measured and predicted phases of these elements, in the same method. Most of those were relaxed by a learned potential and then loosely by DFT, which in a few left the potential's cell as it was.", "In our tests the cohesive energies of 22 transition metals missed by 0.4 eV per atom on average, and a compound carries its elements' errors in proportion.", "The states at the Fermi level are averaged over about 0.1 eV."], "caution": "Some of these results are doubtful; see the notes after them.", "values": {"formation_energy_eV_per_atom": -0.345, "energy_above_hull_meV_per_atom": 8, "cohesive_energy_eV_per_atom": 3.73, "band_gap_eV": 0.0, "states_at_fermi_level_per_eV_per_atom": 0.45, "unenhanced_sommerfeld_coefficient_mJ_per_K2_per_mol_of_atoms": 1.07, "density_g_per_cm3": 7.05, "volume_Å3_per_atom": 18.18, "magnetic_order": "none", "dimensions_of_bonding": 3, "is_polar": false, "nearest_neighbours_Å": {"Co–Se": 2.38, "Pd–Se": 2.43}, "neighbours": {"Co": "6 Se at 2.38 Å [CoSe₆ octahedron, angles 83 to 97°]", "Pd": "4 Se at 2.43 Å [PdSe₄ tetrahedron]", "Se": "3 Co at 2.38 Å and 1 Pd at 2.43 Å"}, "shortest_distances_of_other_pairs_Å": {"Co–Co": 3.56}, "lowest_mixture_of_other_formulas": [{"formula": "Co3Se4", "space_group": "Fd-3m", "share_of_atoms": 0.5, "formation_energy_eV_per_atom": -0.339, "structure_is_from": "the Materials Project"}, {"formula": "PdSe", "space_group": "P4_2/m", "share_of_atoms": 0.286, "formation_energy_eV_per_atom": -0.389, "structure_is_from": "the Materials Project"}, {"formula": "CoSe2", "space_group": "Pnnm", "share_of_atoms": 0.214, "formation_energy_eV_per_atom": -0.335, "structure_is_from": "the Materials Project"}], "energy_above_that_mixture_meV_per_atom": 8}, "structure": {"origin_choice": 2, "cell": {"a": 10.06}, "sites": [["Co", "16c", 0, 0, 0], ["Pd", "8b", 0.375, 0.375, 0.375], ["Se", "32e", 0.2353, 0.2353, 0.2353]], "relaxed_in": "r²SCAN", "before_relaxation": {"source": "a calculated one from the Alexandria database", "space_group": "Fd-3m", "origin_choice": 2, "cell": {"a": 10.124}, "sites": [["Co", "16c", 0, 0, 0], ["Pd", "8b", 0.375, 0.375, 0.375], ["Se", "32e", 0.2348, 0.2348, 0.2348]]}}, "notes_on_the_results": {"notes": ["Through its 6 Se, Co shares edges with 6 Co, and corners with 6 Pd. Through its 4 Se, Pd shares corners with 12 Co.", "The formation energy is relative to ferromagnetic fcc Co (lower in r²SCAN than its usual form), fcc Pd (ferromagnetic in r²SCAN, unlike the real metal; the moments lower that metal by about 10 meV per Pd atom) and trigonal Se.", "Learned potentials relaxed some other structures of this formula and put them higher, and DFT didn't calculate them, so one may still be lower. The nearest is in space group C2/m, and is estimated to lie about 35 meV per atom higher.", "The relaxed crystal is itself among the listed phases, one from Alexandria.", "No lower state came from starting with parallel or opposed spins."]}, "run_times": {"relaxation_and_ground_state": ["The learned potential PET-OMat, first guess at the structure, which DFT may not use (14 atoms): 8 s on 4 vCPUs (Intel Xeon).", "r²SCAN single point, 15 runs: from 8 s (14 atoms, 5×5×5 k-mesh, light settings) to 3.0 min (28 atoms, 64 k-points, spin-polarised, light settings) on 4 vCPUs, summing to 13 min.", "r²SCAN relaxation (14 atoms, 6×6×6 k-mesh, 5 steps): 14 s on 4 vCPUs (AMD EPYC 9R45).", "r²SCAN single point with band energies (14 atoms, 6×6×6 k-mesh, bands at 47 k-points): 37 s on 4 vCPUs (Intel Xeon Platinum 8488C).", "Together these used 58 vCPU-minutes."]}}